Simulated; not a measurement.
{"material": "amorphous Si₄₀Hf₃₂Ta₂₈ oxide", "family": "amorphous high-κ oxides", "design": {"base": "Hf", "second": "Ta", "second_percent": 28, "third": "Si", "third_percent": 40, "fourth": null, "fourth_percent": 0, "nitrogen": 0}, "nominal_atomic_percent": {"Hf": 10.19, "O": 68.15, "Si": 12.74, "Ta": 8.92}, "method": "One cell of this glass, which learned potentials quenched from the melt and DFT then relaxed. One cell's values scatter about the glass's. Springs kept the hot anions from pairing. So fast a quench leaves more disorder than a real glass has, and the composition may really crystallise or unmix. VASP then calculated the cells in r²SCAN+rVV10 at one k-point, without spin. A cell counts as relaxed if no force is over 0.15 eV/Å. A learned potential proposes how the ions follow a strain or a field, and directions in which it slides are pinned. That can leave one cell's modulus a fifth too high. The moduli are Voigt's averages, an upper bound. Neighbours are counted within 1.32 times the cation's usual distance to its three nearest anions, and their means are over the cations. The mean bond length averages each kind of bond's median. The formation energy is from the elements' crystals and molecules, whose runs had their own cutoff and k-meshes, with no correction. The electrons' responses are plain r²SCAN's. The spectrum is of independent electrons on a finer mesh, with the empty bands raised by HSE06's shift. Tauc's line is fitted where α is 30,000 to 200,000 per cm, and no gap is given where it ends well below the cells' lowest transitions. The index is at 633 nm, from ε∞ in a finite field, with that spectrum's dispersion.", "check_against_measurements": {"summary": "Against measurements on dense films and bulk glasses of oxides and oxynitrides, this method's mean error, and its root-mean-square error in a change, were: density 1% low and 5% (45 cases); Young's modulus 18% low and 21% (29 cases); index 1% high and 3% (34 cases); dielectric constant κ 3% low and 37% (76 cases); Tauc gap 13% low and 23% (31 cases, and 1 with no value). Over amorphous materials of all sorts, they were 1% high and 2% for 50 bond lengths, and 1% high and 13% for 53 coordination numbers. No formation energy or thermal conductivity was compared.", "properties": {"density": {"bar": "met", "least_change_taken_as_resolved": "12%"}, "Young's modulus": {"bar": "missed, with an error in a change of 21% (23% among films), against a bar of 11% and 64% for predicting no change", "least_change_taken_as_resolved": "26%"}, "refractive index": {"bar": "missed, with an error in a change of 4.1% among films, against a bar of 3.5% and 19% for predicting no change", "least_change_taken_as_resolved": "7%"}, "dielectric constant κ": {"bar": "missed, with an error in a change of 37% (45% among films), against a bar of 15% and 90% for predicting no change", "least_change_taken_as_resolved": "57%"}, "Tauc gap": {"bar": "missed, with an error in a change of 23%, against a bar of 9% and 39% for predicting no change", "least_change_taken_as_resolved": "26%"}, "mean bond length": {"bar": "missed, with an error in a change of 2.7% among films, against a bar of 2% and 22% for predicting no change", "least_change_taken_as_resolved": "4%"}, "mean coordination number": {"bar": "missed, with an error in a change of 13% (15% among films), against a bar of 10% and 69% for predicting no change", "least_change_taken_as_resolved": "17%"}}}, "atoms_in_the_cell": {"Hf": 10, "O": 66, "Si": 13, "Ta": 8}, "density_g_per_cm3": 5.759, "youngs_modulus_gpa": 86.154, "mean_coordination": 5.097, "mean_bond_length_angstrom": 1.891, "formation_energy_ev_per_atom": -3.197, "bulk_modulus_gpa": 65.032, "shear_modulus_gpa": 33.675, "failures": [], "structure_from_the_learned_potential": {"cubic_cell_side_angstrom": 11.072, "positions_angstrom": {"Hf": [[8.593, 4.543, 2.944], [6.496, 9.174, 0.57], [2.978, 3.395, 0.519], [1.41, 0.322, 10.252], [10.686, 8.665, 3.269], [6.108, 10.66, 7.586], [7.856, 7.544, 8.562], [11.034, 6.067, 7.895], [2.974, 4.781, 5.781], [0.714, 3.13, 3.004]], "O": [[4.408, 9.023, 8.412], [1.598, 10.966, 6.194], [2.742, 2.791, 2.542], [5.742, 0.154, 9.52], [7.051, 6.53, 7.037], [4.144, 3.625, 4.682], [6.52, 7.516, 4.292], [8.72, 7.115, 10.404], [10.124, 1.886, 7.134], [6.293, 7.915, 9.912], [8.975, 9.684, 3.393], [4.211, 0.28, 7.152], [2.508, 10.485, 0.539], [4.749, 4.191, 0.75], [7.433, 4.778, 4.581], [6.648, 0.221, 3.897], [3.183, 8.717, 5.923], [9.688, 5.942, 6.098], [9.816, 3.311, 10.471], [9.208, 6.516, 3.738], [7.218, 4.755, 10.608], [6.313, 2.382, 10.804], [7.124, 3.778, 1.907], [1.03, 1.777, 8.931], [7.458, 9.315, 8.006], [8.213, 9.832, 10.94], [3.784, 7.964, 3.196], [3.762, 1.676, 10.785], [0.227, 4.13, 7.956], [5.063, 1.772, 2.848], [2.083, 7.524, 0.86], [10.912, 8.347, 5.261], [1.52, 4.54, 4.268], [0.573, 6.756, 3.069], [6.138, 9.471, 2.567], [5.775, 0.17, 0.994], [3.347, 4.795, 7.7], [9.237, 1.054, 0.513], [1.56, 2.531, 6.41], [9.089, 0.414, 9.029], [10.946, 5.906, 10.428], [8.398, 8.486, 5.618], [1.947, 10.126, 8.832], [9.888, 7.961, 7.764], [1.289, 4.643, 1.484], [3.979, 10.519, 2.77], [1.684, 6.666, 8.644], [5.8, 9.483, 5.639], [10.283, 7.931, 1.317], [0.652, 1.531, 4.151], [7.49, 7.709, 1.55], [0.764, 1.998, 0.709], [7.594, 0.761, 6.942], [9.913, 3.06, 2.025], [4.452, 8.734, 0.18], [10.245, 4.133, 4.129], [9.219, 5.64, 1.26], [10.845, 10.405, 10.611], [9.855, 10.427, 6.661], [9.02, 5.518, 8.529], [1.294, 9.504, 2.76], [4.095, 6.603, 9.556], [3.173, 1.275, 4.667], [4.231, 6.273, 5.444], [1.167, 6.036, 6.16], [2.505, 4.61, 10.157]], "Si": [[5.467, 0.17, 2.688], [2.899, 5.662, 8.99], [1.711, 1.255, 5.347], [4.657, 8.086, 9.718], [9.815, 8.851, 6.382], [6.302, 3.792, 0.527], [3.858, 2.388, 3.707], [5.321, 1.114, 10.733], [0.448, 2.569, 7.665], [9.139, 0.621, 7.425], [10.224, 2.308, 0.611], [9.319, 10.906, 10.508], [8.856, 7.252, 0.935]], "Ta": [[7.843, 6.414, 5.339], [9.072, 5.019, 10.284], [11.046, 5.806, 4.675], [4.557, 7.975, 4.857], [2.914, 9.247, 1.822], [0.704, 6.372, 1.024], [7.238, 9.501, 4.18], [2.937, 10.063, 7.267]]}}, "structure_relaxed_by_dft": {"cubic_cell_side_angstrom": 11.029, "positions_angstrom": {"Hf": [[8.553, 4.523, 2.941], [6.465, 9.148, 0.565], [2.928, 3.376, 0.531], [1.426, 0.318, 10.211], [10.643, 8.627, 3.245], [6.088, 10.632, 7.53], [7.83, 7.529, 8.532], [11.001, 6.071, 7.901], [2.959, 4.738, 5.783], [0.693, 3.113, 3.011]], "O": [[4.396, 8.958, 8.359], [1.575, 10.926, 6.2], [2.717, 2.773, 2.546], [5.71, 0.144, 9.474], [6.985, 6.526, 7.018], [4.136, 3.604, 4.674], [6.515, 7.512, 4.266], [8.688, 7.08, 10.356], [10.1, 1.907, 7.085], [6.278, 7.896, 9.872], [8.959, 9.665, 3.39], [4.179, 0.284, 7.123], [2.515, 10.449, 0.548], [4.693, 4.183, 0.759], [7.405, 4.758, 4.575], [6.638, 0.239, 3.894], [3.156, 8.682, 5.857], [9.642, 5.932, 6.078], [9.767, 3.274, 10.421], [9.17, 6.509, 3.706], [7.153, 4.763, 10.544], [6.269, 2.382, 10.758], [7.086, 3.791, 1.885], [1.045, 1.776, 8.895], [7.443, 9.305, 7.976], [8.183, 9.767, 10.865], [3.774, 7.88, 3.148], [3.717, 1.666, 10.731], [0.232, 4.135, 7.942], [5.054, 1.772, 2.817], [2.081, 7.493, 0.838], [10.883, 8.292, 5.237], [1.521, 4.532, 4.256], [0.582, 6.726, 3.041], [6.129, 9.458, 2.565], [5.742, 0.161, 0.976], [3.336, 4.747, 7.7], [9.186, 1.022, 0.531], [1.589, 2.552, 6.384], [9.056, 0.444, 8.987], [10.899, 5.876, 10.338], [8.374, 8.455, 5.62], [1.947, 10.051, 8.816], [9.873, 7.952, 7.753], [1.258, 4.605, 1.486], [3.969, 10.467, 2.785], [1.708, 6.68, 8.62], [5.775, 9.456, 5.638], [10.252, 7.898, 1.295], [0.642, 1.519, 4.157], [7.45, 7.672, 1.545], [0.757, 1.976, 0.701], [7.573, 0.773, 6.881], [9.861, 3.04, 2.027], [4.427, 8.699, 0.179], [10.204, 4.131, 4.129], [9.198, 5.607, 1.24], [10.812, 10.353, 10.552], [9.835, 10.403, 6.63], [8.967, 5.513, 8.475], [1.3, 9.458, 2.763], [4.111, 6.544, 9.543], [3.174, 1.249, 4.649], [4.223, 6.233, 5.432], [1.182, 6.019, 6.162], [2.446, 4.614, 10.146]], "Si": [[5.457, 0.163, 2.679], [2.891, 5.636, 8.974], [1.716, 1.245, 5.339], [4.641, 8.04, 9.681], [9.799, 8.826, 6.363], [6.248, 3.801, 0.514], [3.851, 2.372, 3.692], [5.28, 1.111, 10.68], [0.464, 2.58, 7.636], [9.115, 0.645, 7.383], [10.17, 2.283, 0.616], [9.286, 10.855, 10.453], [8.819, 7.219, 0.928]], "Ta": [[7.814, 6.39, 5.344], [9.019, 4.983, 10.224], [11.025, 5.802, 4.662], [4.543, 7.924, 4.819], [2.916, 9.193, 1.82], [0.699, 6.339, 0.992], [7.229, 9.479, 4.191], [2.929, 9.996, 7.241]]}}, "run_times": ["melt and quench on the learned potential PET-MAD-S 1.6 (with VASP's single points, to correct its pressure), 6 runs (97 to 101 atoms): 7,497 to 9,800 s each on 4 vCPUs (AMD EPYC).", "r²SCAN+rVV10 relaxation in VASP, 6 runs (97 to 101 atoms): 288 to 927 s each on 16 vCPUs (AMD EPYC, Intel Xeon).", "r²SCAN response to a field in VASP, 4 runs (97 to 101 atoms): 1,549 to 2,278 s each on 16 vCPUs (AMD EPYC, Intel Xeon).", "r²SCAN+rVV10 force constants in VASP, 4 runs (97 to 101 atoms): 482 to 848 s each on 16 vCPUs (AMD EPYC, Intel Xeon).", "r²SCAN+rVV10 elastic constants in VASP, 6 runs (97 to 101 atoms): 674 to 1,284 s each on 16 vCPUs (AMD EPYC, Intel Xeon).", "HSE06 levels in VASP, 4 runs (97 to 101 atoms): 158 to 274 s each on 16 vCPUs (AMD EPYC, Intel Xeon).", "r²SCAN optical spectrum in VASP, 4 runs (97 to 101 atoms): 344 to 970 s each on 16 vCPUs (AMD EPYC, Intel Xeon).", "r²SCAN response to a field in VASP (again, by damped steps, as the Born charges had missed their sum rule), 2 runs (97 to 101 atoms): 1,458 to 1,777 s each on 16 vCPUs (AMD EPYC)."]}